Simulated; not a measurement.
{"formula": "Cu3Pd4O12", "space_group": "Im-3", "property": "relaxed structure and formation energy", "method": {"name": "r²SCAN", "program": "dft", "known_error": "On oxides and halides in our tests, it missed measured formation enthalpies by 0.07 eV per atom and volumes by 1% on average. Its competing phases and elements may have used any of our builds. Put on one zero, their energies agreed within 0.13 meV per atom in nine of ten, but about one magnetic run in fifty ended in another state."}, "notes": ["A learned potential took the relaxation's first steps, and DFT finished it. No distortion of lower symmetry was looked for, except any that an order of spins or orbitals brings, so the crystal may be unstable against one.", "The hull is built from a list of measured and predicted phases of these elements, in the same method. Most of those were relaxed by a learned potential and then loosely by DFT, which in a few left the potential's cell as it was.", "In our tests the cohesive energies of 22 transition metals missed by 0.4 eV per atom on average, and a compound carries its elements' errors in proportion.", "The states at the Fermi level are averaged over about 0.1 eV.", "The formation energy is relative to fcc Cu, fcc Pd (ferromagnetic in r²SCAN, unlike the real metal; the moments lower that metal by about 10 meV per Pd atom) and O₂ molecules.", "Our list of phases has no other structure of this formula, so none was compared.", "r²SCAN binds monovalent Cu in oxides too weakly against divalent Cu and the metal, by about 0.1 eV for each Cu atom in our test against measurement. So it makes Cu₂O unstable against CuO and Cu, though the real one is stable."], "caution": "Some of these results are doubtful; see the notes after them.", "values": {"formation_energy_eV_per_atom": -0.473, "energy_above_hull_meV_per_atom": 69, "cohesive_energy_eV_per_atom": 3.74, "band_gap_eV": 0.0, "states_at_fermi_level_per_eV_per_atom": 0.38, "unenhanced_sommerfeld_coefficient_mJ_per_K2_per_mol_of_atoms": 0.91, "density_g_per_cm3": 6.68, "volume_Å3_per_atom": 10.58, "magnetic_order": "none", "dimensions_of_bonding": 3, "is_polar": false, "nearest_neighbours_Å": {"Cu–O": 1.84, "Pd–O": 2.0}, "neighbours": {"Cu": "4 O at 1.84 Å [CuO₄ square]", "Pd": "6 O at 2.00 Å [PdO₆ octahedron, angles 85 to 95°]", "O": "1 Cu at 1.84 Å and 2 Pd at 2.00 Å"}, "shortest_distances_of_other_pairs_Å": {"Cu–Pd": 3.2, "Cu–Cu": 3.69, "Pd–Pd": 3.69}, "lowest_mixture_of_other_formulas": [{"formula": "CuPd3O6", "space_group": "Cmmm", "share_of_atoms": 0.702, "formation_energy_eV_per_atom": -0.573, "structure_is_from": "OQMD"}, {"formula": "Cu3O4", "space_group": "P2_1/c", "share_of_atoms": 0.205, "formation_energy_eV_per_atom": -0.668, "structure_is_by_analogy": true}, {"formula": "O2", "space_group": "C2/m", "share_of_atoms": 0.094, "formation_energy_eV_per_atom": -0.028, "structure_is_from": "the Materials Project"}], "energy_above_that_mixture_meV_per_atom": 69}, "structure": {"cell": {"a": 7.381}, "sites": [["Cu", "6b", 0, 0.5, 0.5], ["Pd", "8c", 0.25, 0.25, 0.25], ["O", "24g", 0, 0.1784, 0.3266]], "relaxed_in": "r²SCAN", "before_relaxation": {"source": "a calculated one from the Alexandria database", "space_group": "Im-3", "cell": {"a": 7.516}, "sites": [["Cu", "6b", 0, 0.5, 0.5], ["Pd", "8c", 0.25, 0.25, 0.25], ["O", "24g", 0, 0.1818, 0.3305]]}}, "notes_on_the_results": {"notes": ["Through its 4 O, Cu shares corners with 8 Pd. Through its 6 O, Pd shares corners with 6 Cu and 6 Pd (Pd–O–Pd 134°).", "No lower state came from starting with parallel or opposed spins.", "By the formula's charges, there are holes on its Cu or its anions, which r²SCAN may spread too far. So the real crystal may have moments or a gap, as most other salts with such holes do in our calculations."]}, "run_times": {"relaxation_and_ground_state": ["The learned potential PET-MAD, first guess at the structure, which DFT may not use (19 atoms): 11 s on 4 vCPUs (AMD EPYC).", "r²SCAN single point, 8 runs (19 atoms): from 9 s (5×5×5 k-mesh, light settings) to 23 s (8×8×8 k-mesh) on 4 vCPUs (Intel Xeon), summing to 2.0 min.", "r²SCAN single point, 7 runs (spin-polarised, light settings): from 8 s to 29 s (both of those: 38 atoms, 54 k-points) on 16 vCPUs (Intel Xeon), summing to 1.9 min.", "r²SCAN relaxation (19 atoms, 6×6×6 k-mesh, 6 steps): 9 s on 16 vCPUs (Intel Xeon).", "r²SCAN single point with band energies (19 atoms, 6×6×6 k-mesh, bands at 90 k-points): 13 s on 16 vCPUs (Intel Xeon).", "Together these used 44 vCPU-minutes."]}}